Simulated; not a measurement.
{"property": "core-level binding energies and their shifts (XPS)", "surface": "bare Co(0001)", "species": "AlMe2Cl (chlorodimethylaluminium), adsorbed whole. Its Al is bonded to 3 Co of the surface; 1 of its C is bonded to 2 Co of the surface; its Cl is bonded to 2 Co of the surface; 1 of its H is bonded to 1 Co of the surface.", "structure_from": "r²SCAN+rVV10 in our DFT code relaxed it, after a search with a learned potential. It's the lowest structure found in which the adsorbate stays whole, but the search also met a lower product of a reaction. In that functional it lies at -1.76 eV from the clean slab and the free adsorbate.", "series": ["Core levels after adsorption of the methylaluminium chlorides on bare Co(0001), changing the number of Cl", "Core levels after adsorption of compounds of Al on bare Co(0001), changing the ligands", "Core levels after adsorption of AlMe2Cl on the close-packed faces of bare metals, changing the metal", "Core levels after adsorption of AlMe2Cl on the metals, nitrides and oxides that meet in selective deposition, changing the surface"], "slab": "The slab was cut from the bulk crystal, with 4 atomic layers. The lowest 2 are held at the bulk's places. Here its cell has 64 Co, Al, 2 C, 6 H and Cl in all, on 0.84 nm², which makes 1.19 of the added species per nm².", "definition": "A binding energy is the energy that takes one electron out of that atom's core shell, with the other electrons relaxed and the nuclei held, as in the main line of an X-ray photoelectron spectrum (XPS). It counts from the Fermi level. For a shift from a gas, the clean face's work function is added. A shift is this line less the other, so that a positive one is a higher binding energy. Its initial-state part is the change in the depth of the shell's Kohn–Sham level without a hole, and its final-state part is the rest, which is negative where the hole is better screened. Satellites, multiplets and vibrations are left out.", "method": "Plane-wave PAW DFT in VASP 6.6.1, in r²SCAN, RPBE and PBEsol, all on that one structure, with a cutoff of 450 eV, real-space projectors, Gaussian smearing of 0.15 eV, a shifted 3×3 mesh, and the Coulomb kernel cut off across the vacuum. The PAW files are Co, Al_GW, C, H and Cl_GW. Each energy is the difference of two self-consistent total energies, with and without the hole (ΔSCF). The hole is spherical and has no spin, and the rest of the core is frozen. The runs are spin-polarised, with a free moment. The electron goes to the Fermi level. Our own classical correction, for a charge and its mirror image with the calculated dipole, takes out the repulsion of the hole's periodic images. Charges are Bader's, from critic2, and count the hole's own. They're only a rough guide to a shift, since a hole makes its atom's basin swell, and the border between two atoms of one element moves easily. So a species' gain of Bader electrons overstates what the hole draws from the slab, most of all where its atom is bonded to the surface. A bond here is a distance within about 0.4 Å of the sum of two covalent radii.", "scale": "The calculation gives only differences, so each functional is made to match one measured line of each element, which no shift depends on: Al 2p3/2 at 72.7 eV from the Fermi level in aluminium (as given by Preobrajenski et al., 2021); Cl 2p3/2 at 207.39 eV in HCl gas (as given by Beach, 1985); C 1s at 290.84 eV in CH4 gas (as given by Wang and Chong, 2025); Co 2p3/2 at 778.06 eV from the Fermi level in CoTe₂ (as given by Shelke et al., 2025).", "known_errors": "Our lab check was on faces of metals, clean and with atoms or small molecules. r²SCAN missed 19 measured shifts of the substrate's own top atoms by 0.07 eV on average, or 20% of their mean size (RPBE by 0.06 eV and PBEsol by 0.06 eV), and by 0.1 at most, and had the right sign in 15 of the 15 of 0.2 eV or more. It missed 34 binding energies by 0.20 eV on average, or 0.05% (RPBE by 0.26 eV and PBEsol by 0.27 eV), and by 0.7 at most. In a change of those from one species or surface to another it missed by 0.29 eV, or 23% of the changes' mean size. That met our own marks. It had no case like this one, with such a species on this sort of substrate, so these values' errors may be larger. The scale of Al and Co is set in a metallic crystal, and carries over to other materials less well. On such scales r²SCAN's binding energies of gases were off from measurements by -0.1 to +0.1 eV for Sn, -1.2 to -0.3 eV for Ti, -1.1 to -0.3 eV for Cr, +0.3 to +0.4 eV for Fe and +0.2 to +0.9 eV for Co (at most 0.3%), and no other element was tested. A distance between such a line and another element's has that error too, and shifts between like compounds should be surer. On the molecules by which we chose the PAW files, r²SCAN's shifts differed on average from those of all-electron PySCF, whose whole core relaxes, by 0.15 eV for Al (6%; 6 molecules; 0.09 eV in the final-state part alone), 0.09 eV for Cl (3%; 7 molecules; 0.03 eV in the final-state part alone), 0.05 eV for C (1%; 10 molecules; 0.03 eV in the final-state part alone) and 0.04 eV for Co (5%; 2 molecules; 0.17 eV in the final-state part alone). In tests on Al, Cu or Ru, a line moved by 0.02 eV on average and 0.07 at most with the holes twice as far apart, at the same coverage (6 holes, in PBEsol); by 0.01 eV on average and 0.02 at most with a finer k-mesh (6 holes, in PBEsol); by 0.04 eV on average and 0.14 at most with a cutoff of 600 eV and exact projectors (6 holes, in r²SCAN). At the top of a tall species the holes' distance moved one by 0.11 eV. No thicker slab of a metal was tested. No shift of a surface species from a free molecule was checked against measurements, and such a one also has the error of the face's vacuum level. The lines are for this coverage, and include the field of the species in the other cells. In three PBEsol tests outside metals, a quarter of the coverage moved a line by 0.14 to 0.37 eV, or 14 to 27% of the species' change to the vacuum level. A line also depends on its structure: bonds 0.02 Å shorter moved one molecule's Hf 4f by 0.22 eV.", "doubts_on_the_structure": ["It counts as whole, but has 1 Al–C bond stretched by over 18%, and so has gone part of the way to a reaction."], "not_calculated": "The lines of 1 further sort of atom in or beside the species.", "substrate": {"about": "Its own lines are of a hole in a supercell of 36 atoms of the bulk crystal, at the slab's calculated lattice. The scales' crystals have lattices of their own, so even a pure metal's line can differ a little from the one that sets its scale.", "binding_energy_eV": {"Co 2p3/2": {"r²SCAN": 778.42, "RPBE": 778.29, "PBEsol": 778.35}}, "clean_face's_work_function_eV": {"r²SCAN": 5.01, "RPBE": 4.78, "PBEsol": 5.1}, "work_function_with_the_species_in_r²SCAN_eV": 4.46}, "lines": [{"line": "Al 2p3/2", "atom": "Al1", "which_is": "Al in AlMe2Cl, bonded to C and Cl, and to 3 Co of the surface", "atoms_like_it_with_itself": 1, "bond_lengths_ang": {"C": [1.94], "Cl": [2.38], "surface Co": [2.38, 2.48, 2.51]}, "height_over_the_clean_face's_outermost_heavy_atom_ang": 2.0, "binding_energy_eV": {"r²SCAN": 73.16, "RPBE": 73.14, "PBEsol": 73.08}, "shifts": [{"from": "free AlMe2Cl's Al bonded to 2 C and Cl", "eV": {"r²SCAN": -2.28, "RPBE": -2.41, "PBEsol": -2.18}, "initial-state_part_in_r²SCAN_eV": 0.83, "final-state_part_in_r²SCAN_eV": -3.11}], "in_r²SCAN": {"bader_charge_without_and_with_the_hole_e": [2.01, 1.25], "species'_gain_of_bader_electrons_with_the_hole": 1.46, "correction_for_the_hole's_images_already_included_eV": -0.02}}, {"line": "Cl 2p3/2", "atom": "Cl2", "which_is": "Cl in AlMe2Cl, bonded to Al, and to 2 Co of the surface", "atoms_like_it_with_itself": 1, "bond_lengths_ang": {"Al": [2.38], "surface Co": [2.46, 2.63]}, "height_over_the_clean_face's_outermost_heavy_atom_ang": 2.3, "binding_energy_eV": {"r²SCAN": 198.84, "RPBE": 198.8, "PBEsol": 198.79}, "shifts": [{"from": "free AlMe2Cl's Cl bonded to Al", "eV": {"r²SCAN": -1.5, "RPBE": -1.71, "PBEsol": -1.47}, "initial-state_part_in_r²SCAN_eV": 1.66, "final-state_part_in_r²SCAN_eV": -3.16}], "in_r²SCAN": {"bader_charge_without_and_with_the_hole_e": [-0.72, -0.11], "species'_gain_of_bader_electrons_with_the_hole": 0.57, "correction_for_the_hole's_images_already_included_eV": -0.02}}, {"line": "C 1s", "atom": "C3", "which_is": "C in AlMe2Cl, bonded to 3 H, and to 2 Co of the surface", "atoms_like_it_with_itself": 1, "bond_lengths_ang": {"H": [1.1, 1.11, 1.14], "surface Co": [2.11, 2.3]}, "height_over_the_clean_face's_outermost_heavy_atom_ang": 1.9, "binding_energy_eV": {"r²SCAN": 283.97, "RPBE": 284.05, "PBEsol": 284.09}, "shifts": [{"from": "free AlMe2Cl's C bonded to 3 H and Al", "eV": {"r²SCAN": -0.92, "RPBE": -1.05, "PBEsol": -0.8}, "initial-state_part_in_r²SCAN_eV": 2.28, "final-state_part_in_r²SCAN_eV": -3.2}], "in_r²SCAN": {"bader_charge_without_and_with_the_hole_e": [-0.47, -1.24], "species'_gain_of_bader_electrons_with_the_hole": 0.7, "correction_for_the_hole's_images_already_included_eV": -0.02}}, {"line": "C 1s", "atom": "C4", "which_is": "C in AlMe2Cl, bonded to 3 H and Al", "atoms_like_it_with_itself": 1, "bond_lengths_ang": {"H": [1.09, 1.09, 1.09], "Al": [1.94]}, "height_over_the_clean_face's_outermost_heavy_atom_ang": 3.8, "doubt": "With a hole in every cell the work function is under 2 eV, so the species probably draws too many electrons. In one such test, putting the holes twice as far apart cut those by 30%, and the line by 0.11 eV.", "binding_energy_eV": {"r²SCAN": 283.53, "RPBE": 283.61, "PBEsol": 283.59}, "shifts": [{"from": "free AlMe2Cl's C bonded to 3 H and Al", "eV": {"r²SCAN": -1.36, "RPBE": -1.49, "PBEsol": -1.3}, "initial-state_part_in_r²SCAN_eV": 0.55, "final-state_part_in_r²SCAN_eV": -1.91}], "in_r²SCAN": {"bader_charge_without_and_with_the_hole_e": [-0.76, -1.35], "species'_gain_of_bader_electrons_with_the_hole": 0.69, "correction_for_the_hole's_images_already_included_eV": -0.23}}, {"line": "Co 2p3/2", "atom": "Co5", "which_is": "surface Co bonded to H and 9 Co, and to C of the species", "atoms_like_it_with_itself": 1, "bond_lengths_ang": {"H": [1.84], "Co": "2.41 to 2.51", "species C": [2.3]}, "height_over_the_clean_face's_outermost_heavy_atom_ang": 0.1, "doubt": "The atom has a moment, so its measured line is split by the hole's spin, and this is only about the mean of those parts.", "binding_energy_eV": {"r²SCAN": 778.34, "RPBE": 778.16, "PBEsol": 778.2}, "shifts": [{"from": "the substrate's own line", "eV": {"r²SCAN": -0.07, "RPBE": -0.13, "PBEsol": -0.15}, "initial-state_part_in_r²SCAN_eV": -0.15, "final-state_part_in_r²SCAN_eV": 0.08}], "in_r²SCAN": {"bader_charge_without_and_with_the_hole_e": [0.07, -0.03], "moment_without_and_with_the_hole_muB": [1.78, 0.49], "correction_for_the_hole's_images_already_included_eV": 0.0}}, {"line": "Co 2p3/2", "atom": "Co6", "which_is": "surface Co bonded to 9 Co, and to C and Al of the species", "atoms_like_it_with_itself": 1, "bond_lengths_ang": {"Co": "2.41 to 2.55", "species C": [2.11], "species Al": [2.38]}, "height_over_the_clean_face's_outermost_heavy_atom_ang": 0.1, "doubt": "The atom has a moment, so its measured line is split by the hole's spin, and this is only about the mean of those parts.", "binding_energy_eV": {"r²SCAN": 778.4, "RPBE": 778.28, "PBEsol": 778.32}, "shifts": [{"from": "the substrate's own line", "eV": {"r²SCAN": -0.02, "RPBE": -0.01, "PBEsol": -0.03}, "initial-state_part_in_r²SCAN_eV": -0.16, "final-state_part_in_r²SCAN_eV": 0.14}], "in_r²SCAN": {"bader_charge_without_and_with_the_hole_e": [-0.22, -0.22], "moment_without_and_with_the_hole_muB": [1.5, 0.34], "correction_for_the_hole's_images_already_included_eV": 0.0}}, {"line": "Co 2p3/2", "atom": "Co7", "which_is": "surface Co bonded to 9 Co, and to Cl and Al of the species", "atoms_like_it_with_itself": 1, "bond_lengths_ang": {"Co": "2.40 to 2.55", "species Cl": [2.46], "species Al": [2.48]}, "height_over_the_clean_face's_outermost_heavy_atom_ang": 0.0, "doubt": "The atom has a moment, so its measured line is split by the hole's spin, and this is only about the mean of those parts.", "binding_energy_eV": {"r²SCAN": 778.3, "RPBE": 778.15, "PBEsol": 778.18}, "shifts": [{"from": "the substrate's own line", "eV": {"r²SCAN": -0.11, "RPBE": -0.15, "PBEsol": -0.17}, "initial-state_part_in_r²SCAN_eV": -0.2, "final-state_part_in_r²SCAN_eV": 0.09}], "in_r²SCAN": {"bader_charge_without_and_with_the_hole_e": [-0.08, -0.13], "moment_without_and_with_the_hole_muB": [1.73, 0.45], "correction_for_the_hole's_images_already_included_eV": 0.0}}, {"line": "Co 2p3/2", "atom": "Co8", "which_is": "surface Co bonded to 9 Co, and to Al of the species", "atoms_like_it_with_itself": 1, "bond_lengths_ang": {"Co": "2.39 to 2.51", "species Al": [2.51]}, "height_over_the_clean_face's_outermost_heavy_atom_ang": 0.0, "doubt": "The atom has a moment, so its measured line is split by the hole's spin, and this is only about the mean of those parts.", "binding_energy_eV": {"r²SCAN": 778.38, "RPBE": 778.18, "PBEsol": 778.21}, "shifts": [{"from": "the substrate's own line", "eV": {"r²SCAN": -0.03, "RPBE": -0.11, "PBEsol": -0.15}, "initial-state_part_in_r²SCAN_eV": -0.09, "final-state_part_in_r²SCAN_eV": 0.06}], "in_r²SCAN": {"bader_charge_without_and_with_the_hole_e": [-0.28, -0.3], "moment_without_and_with_the_hole_muB": [1.73, 0.43], "correction_for_the_hole's_images_already_included_eV": 0.0}}], "agreement_of_the_functionals": {"shifts_whose_sign_they_agree_on": 5, "shifts_whose_sign_they_disagree_on": 0, "other_shifts_within_0.1_eV_of_zero_in_one_or_more": 3, "their_mean_span": "0.15 eV, or 19% of the shifts' mean size"}, "clean_face's_top_atoms'_binding_energies_in_r²SCAN_eV": ["Co bonded to 9 Co, 0.0 Å deep: 778.28", "Co bonded to 12 Co, 1.9 Å deep: 778.47"], "structure": {"about": "In Å, with z along the outward normal. The atoms with lines are numbered, and the rest of the species and the slab's nearest atoms follow.", "cell_ang": [[9.853, 0.0, 0.0], [-4.927, 8.533, 0.0], [0.0, 0.0, 21.0]], "atoms": ["Al1 0.00 0.00 0.00", "Cl2 -2.26 0.72 0.24", "C3 -0.43 -2.38 -0.10", "C4 0.78 0.15 1.77", "Co5 -1.23 -3.47 -1.96", "Co6 0.01 -1.40 -1.92", "Co7 -1.24 0.82 -1.99", "Co8 1.23 0.79 -2.04", "H 0.98 1.20 2.00", "H 1.73 -0.38 1.82", "H 0.12 -0.24 2.55", "H 0.48 -2.71 0.41", "H -1.05 -3.33 -0.14", "H -1.05 -1.86 0.66", "Co 1.22 -0.64 -3.95", "Co -0.01 1.50 -3.97", "Co -2.48 1.50 -3.93", "Co 2.46 1.50 -3.98", "Co -0.01 -2.76 -3.93", "Co -1.21 -0.62 -3.94", "Co 1.27 -3.49 -2.05", "Co -2.46 -2.77 -3.96", "Co -1.24 -4.88 -3.95", "Co 2.47 -1.33 -2.03", "Co 0.02 2.92 -2.03", "Co -3.69 0.78 -1.96", "Co 3.69 0.80 -2.05", "Co 2.47 2.91 -2.04", "Co -2.48 -1.35 -2.08", "Co -3.70 -3.49 -2.06", "Co -2.46 2.96 -2.05", "Co 0.00 -5.62 -2.05", "Co 3.68 -0.63 -3.97", "Co -1.23 3.64 -3.97", "Co -3.70 -4.90 -3.97", "Co -3.70 -0.62 -3.96", "Co 2.46 -2.76 -3.97", "Co 1.22 -4.90 -3.97"]}, "run_times": ["the ground state of a slab in VASP, in PBEsol and then RPBE and then r²SCAN (74 atoms): 6,877 s on 16 vCPUs (Intel Xeon).", "a core hole of a slab in VASP, in PBEsol and then RPBE and then r²SCAN, 8 runs (74 atoms): 3,821 to 9,851 s each on 16 vCPUs (AMD EPYC, Intel Xeon)."]}